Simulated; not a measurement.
{"formula": "Ta6MoFe", "space_group": "I4/mmm", "property": "magnetocrystalline anisotropy and orbital moments", "method": {"name": "r²SCAN with spin–orbit coupling, in the projected form, by second variation, summed by tetrahedra", "program": "dft", "known_error": "On 20 ferromagnetic metals in our tests, given their measured structures and orders, it had the measured easy direction for 16 and the anisotropy constant within a factor of two for 10, but another order can reverse its sign. r²SCAN has no unique form for spins that can tilt. On 60 random magnets with small cells, in the DFT code but with smearing, older PAW data and coarser k-meshes, the spin–orbit part in its multicollinear form, which we trust less, differed from the projected form's by a median of 21%, and had the other sign for 6. In the projected form, second variation came within 10% of self-consistent runs for 56 of the 58 of those that had both."}, "notes": ["In the calculated order, spins are opposed in all of the Fe–Fe pairs at 4.51 Å and in none at 6.38 Å. The real crystal's pattern can be another.", "With so heavy an element, second variation can be a third off a self-consistent result.", "The anisotropy is for 0 K, and includes the dipolar energy. We haven't tested the orbital moments against measurements.", "An element's sites are numbered as they come in the structure.", "The remaining notes are on the crystal's structure and ground state.", "r²SCAN puts the magnetic metals Cr, Fe and Co too low in energy beside many of their compounds, so one that has been made can seem unstable, most of all where that element is among its competing phases.", "r²SCAN can give a metal moments that are too large, or that the real one lacks, and can choose the wrong order."], "structure": {"cell": {"a": 4.509, "c": 13.221}, "sites": [["Ta", "4e", 0, 0, 0.2496], ["Ta", "8g", 0, 0.5, 0.1176], ["Mo", "2a", 0, 0, 0], ["Fe", "2b", 0, 0, 0.5]], "relaxed_in": "r²SCAN", "starting_structure": "a calculated one from the Alexandria database"}, "values": {"anisotropy_constant_MJ_per_m3": 0.28, "anisotropy_energy_meV_per_magnetic_atom": 0.23, "easy_axis": "c", "hard_axis": "[110]", "direction_is_clear_of_the_k_point_error": true, "orbital_moments_μB": {"spins along c": {"Ta1": -0.007, "Fe": 0.057}, "spins along [1 −1 0]": {"Ta1": -0.009, "Fe": 0.056}}}, "ground_state": {"method": "r²SCAN", "program": "dft", "energy_above_hull_meV_per_atom": 37, "magnetic_order": "antiferromagnetic"}, "notes_on_the_results": {"notes": ["Spin–orbit coupling is added to the collinear state by second variation. In r²SCAN the spin moments within atomic spheres are Fe ±1.67 μB.", "The easiest direction is c. Spins along [1 −1 0] cost 0.233 meV per magnetic atom more, and along [110], the hardest, 0.413. The barrier between the first two is K = 0.278 MJ/m³, to within about 0.061 from the k-points and how they are summed. The order has less symmetry than the crystal, and this is for the domain whose spins are reversed by the shortest step along [1 −1 1] and kept by that along [111].", "In meV per magnetic atom, the energy along [1 −1 0] less that along c is made of +0.252 from spin–orbit coupling in second variation with smearing, −0.022 from removing the smearing and +0.003 from the dipolar fields between the atoms (without a sample's shape). Half the change in each element's spin–orbit energy is Ta +0.332, Mo −0.275, Fe +0.062. That splits what two elements cause together equally between them, and would add up to the first part if second order were exact. Here the shares add up to +0.119, which is far from it, so they are at best a rough guide to which element causes the anisotropy.", "Orbital moments are means over a site's atoms, projected on orthogonalised (Löwdin) atomic orbitals, in second variation, and positive where parallel to the atom's spin.", "The dipolar part is summed over the spin density of the run without spin–orbit coupling. It leaves out each atom's field on itself, taking an atom to be all the points that lie nearest to it.", "In its projected form, r²SCAN sees the spin density only along the direction that is being tested, so a tilt of the spins away from that direction has no exchange field.", "The finest k-mesh has 1,296 points. The directions' energies are summed on it by tetrahedra, which have no smearing but converge more slowly with the k-mesh. The density, the spin and orbital moments and the elements' shares have a Gaussian smearing of 0.1 eV. The PAW data and the cutoff, of 561 eV, are the defaults of the DFT code."]}, "run_times": {"this_property": ["r²SCAN single point (16 atoms, 162 k-points, spin-polarised): 92 s on 8 vCPUs (Intel Xeon).", "NumPy and SciPy, dipolar sum over the spin density: 11 s on 8 vCPUs (Intel Xeon).", "r²SCAN single point with force-theorem magnetic anisotropy, continued from the converged state (16 atoms, 162 k-points, 1,296-point k-mesh for the non-self-consistent bands, spin-polarised): 13 min on 8 vCPUs (Intel Xeon).", "Together these used 2.0 vCPU-hours."]}}